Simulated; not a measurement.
{"formula": "Ba2YInTe5", "space_group": "Cmc2_1", "property": "Seebeck coefficient against doping and temperature", "of": {"carriers": "electrons"}, "method": {"name": "Boltzmann equation at a constant relaxation time, on HSE06's bands with spin–orbit coupling, as our own script fitted them to its levels and r²SCAN's", "program": "The DFT code and BoltzTraP2 26.3.1", "known_error": "In our tests on 16 doped crystals with gaps under 1 eV in r²SCAN, it missed 66 measured coefficients by 20 μV/K in the median, and nine in ten by under 70. Our checks add no k-points between the lines that a note describes, so a value can occasionally be off by several times what they show, above all where many bands cross near an edge, as in a supercell."}, "notes": ["Each mass is that of one parabolic band with as many electrons and the same conductivity or Seebeck coefficient.", "While one sign of carrier conducts, the coefficient depends on how the relaxation time changes with energy, and not on its length. The second set of values has scattering in proportion to the density of states, which in doped crystals missed measurements by more, nearly always falling short, and sometimes had the wrong sign.", "Doping only moves the Fermi level in the static crystal's bands, which is crude at 10²¹ per cm³. Phonon drag and polarons are left out, and whether the crystal can be so doped or so heated isn't calculated.", "The remaining notes are on the crystal's structure and ground state.", "Without spin–orbit coupling, a narrow gap in r²SCAN+rVV10 of a compound of Sb, Te, Hg or Tl can be too wide as well as too narrow.", "With spin–orbit coupling a gap in r²SCAN+rVV10 is usually too narrow, so it needn't be nearer the real one than the gap without."], "caution": "Some of these results are doubtful; see the notes after them.", "values": {"net_doping_per_cm3": [1e+18, 1e+19, 1e+20, 1e+21], "seebeck_coefficient_microvolt_per_K": {"300 K": [-356, -178, -63, null], "600 K": [-466, -274, -110, null], "900 K": [-523, -329, -150, null]}, "seebeck_coefficient_with_scattering_by_density_of_states_microvolt_per_K": {"300 K": [-291, -110, -44, null], "600 K": [-391, -202, -74, null], "900 K": [-455, -262, -101, null]}, "seebeck_coefficient_by_axis_microvolt_per_K": {"a": {"300 K": [-366, -186, -66, null], "600 K": [-476, -283, -116, null], "900 K": [-532, -337, -156, null]}, "b": {"300 K": [-308, -119, 42, null], "600 K": [-376, -179, null, null], "900 K": [-412, -227, null, null]}, "c": {"300 K": [-351, -174, -60, null], "600 K": [-460, -268, -104, null], "900 K": [-516, -321, -141, null]}}, "conductivity_over_relaxation_time_1e18_per_ohm_m_s": {"300 K": [0.1, 1.0, 8.0, null], "600 K": [0.09, 0.88, 7.6, null], "900 K": [0.08, 0.79, 7.1, null]}, "conductivity_over_relaxation_time_by_axis_1e18_per_ohm_m_s": {"a": {"300 K": [0.18, 1.8, 16, null], "600 K": [0.17, 1.6, 15, null], "900 K": [0.16, 1.5, 14, null]}, "b": {"300 K": [0.024, 0.19, 0.33, null], "600 K": [0.012, 0.1, null, null], "900 K": [0.007, 0.062, null, null]}, "c": {"300 K": [0.11, 1.0, 7.8, null], "600 K": [0.09, 0.88, 7.3, null], "900 K": [0.078, 0.77, 6.7, null]}}, "undoped_seebeck_coefficient_microvolt_per_K": {"600 K": -456, "900 K": -334}, "undoped_seebeck_coefficient_with_scattering_by_density_of_states_microvolt_per_K": {"600 K": -786, "900 K": -561}, "undoped_seebeck_coefficient_by_axis_microvolt_per_K": {"a": {"600 K": -750, "900 K": -528}, "b": {"600 K": 738, "900 K": 628}, "c": {"600 K": -557, "900 K": -391}}, "undoped_conductivity_over_relaxation_time_1e18_per_ohm_m_s": {"600 K": 5.4e-05, "900 K": 0.0042}, "undoped_conductivity_over_relaxation_time_by_axis_1e18_per_ohm_m_s": {"a": {"600 K": 8.6e-05, "900 K": 0.007}, "b": {"600 K": 2.6e-05, "900 K": 0.0016}, "c": {"600 K": 5.2e-05, "900 K": 0.0039}}, "undoped_carriers_of_each_sign_per_cm3": {"600 K": 430000000000000.0, "900 K": 3.8e+16}, "fermi_level_above_the_conduction_band_bottom_eV": {"300 K": [-0.04, 0.03, 0.18, null], "600 K": [-0.14, -0.02, 0.16, null], "900 K": [-0.28, -0.09, 0.14, null]}, "conductivity_mass_in_electron_masses": {"300 K": [0.27, 0.28, 0.35, null], "600 K": [0.31, 0.32, 0.37, null], "900 K": [0.35, 0.36, 0.4, null]}, "seebeck_mass_in_electron_masses": {"300 K": [0.34, 0.37, 0.46, null], "600 K": [0.4, 0.41, 0.44, null], "900 K": [0.42, 0.43, 0.44, null]}, "highest_power_factor_over_relaxation_time_1e10_W_per_m_K2_s": {"300 K": 3.8, "600 K": 9.8, "900 K": 16}, "doping_at_that_power_factor_per_cm3": {"300 K": 4e+19, "600 K": 6e+19, "900 K": 9e+19}, "seebeck_coefficient_at_that_power_factor_microvolt_per_K": {"300 K": -99, "600 K": -145, "900 K": -155}, "with_a_coefficient_of_at_least_100_microvolt_per_K": {"highest_power_factor_over_relaxation_time_1e10_W_per_m_K2_s": {"300 K": 3.8}, "doping_at_that_power_factor_per_cm3": {"300 K": 4e+19}, "seebeck_coefficient_at_that_power_factor_microvolt_per_K": {"300 K": -100}}, "gap_of_these_bands_eV": 1.14}, "structure": {"cell": {"a": 4.545, "b": 20.228, "c": 14.189}, "sites": [["Ba", "4a", 0, 0.1191, 0], ["Ba", "4a", 0, 0.1304, 0.3663], ["Y", "4a", 0, 0.2088, 0.6642], ["In", "4a", 0, 0.444, 0.249], ["Te", "4a", 0, 0.049, 0.6316], ["Te", "4a", 0, 0.2922, 0.0207], ["Te", "4a", 0, 0.3097, 0.3174], ["Te", "4a", 0, 0.3563, 0.681], ["Te", "4a", 0, 0.4956, 0.921]], "relaxed_in": "r²SCAN+rVV10", "starting_structure": "a measured one from the Crystallography Open Database"}, "ground_state": {"method": "r²SCAN+rVV10", "program": "dft", "energy_above_hull_meV_per_atom": 0, "magnetic_order": "none"}, "notes_on_the_results": {"notes": ["The bands are r²SCAN's, corrected by a fit to HSE06's own levels at 36 k-points. Near the edges the fit misses a point that is left out of it by about 2 meV, on average.", "The bands have a gap of 1.14 eV, against a gap of 0.85 eV in r²SCAN with spin–orbit coupling.", "The sums count the calculated bands' states within 1.2 eV of the band edges, with BoltzTraP2's limit on the Fermi function's argument (fd._FD_XMAX) set to 60. For the second set, our script finds the mean squared velocity at each energy in bins of 0.005 meV, on up to eight randomly shifted k-meshes.", "BoltzTraP2 interpolated the bands from 168 k-points that symmetry leaves distinct, and misses further points near the edges by about 3 meV. The crystal's lattice planes lie up to 14.2 Å apart, so each k-point near a band edge was put on a line of 12 across the zone, at right angles to those planes. As a check, the sums were repeated with lines of half as many, and with a Fourier series that is smoother from one line to the next, each time with other random shifts. That changes the given tables of Seebeck coefficients and conductivities by 3% or less, with a coefficient's size taken as at least 86 μV/K and at most 500. The values along an axis are null wherever it conducts under 2% as well as the best, since the fit's errors of a few meV can exceed the bands' own dispersion along it.", "The undoped values hang on the gap, and the coefficient above all on the assumption that electrons and holes have the same relaxation time. At 600 and 900 K they hold only for a perfect crystal, since a real one's defects can outnumber so few carriers. At 300 K so few carriers cross the gap that they aren't given.", "A Seebeck coefficient is also null where the Fermi level would lie over 0.5 eV beyond the gap, which wasn't calculated.", "The values without an axis are for grains of all orientations side by side. It can conduct under 5% as well along b as it does at best, so the coefficient there is of little use, and a few carriers of the other sign can set it.", "The highest power factor is sought among the dopings of 10¹⁷ to 10²¹ per cm³ that give the coefficient the carriers' own sign, and leave the Fermi level within 0.5 eV of the gap. At 300 K its coefficient is under 100 μV/K in size, so the carriers' own conduction of heat would leave a poor thermoelectric."]}, "run_times": {"this_property": ["r²SCAN single point, 2 runs (18 atoms): 39 s (20 k-points) and 40 s (81 k-points) on 4 vCPUs.", "r²SCAN single point with band energies, 2 runs (18 atoms, 20 k-points): 42 s (bands at 26 k-points) and 62 s (bands at 4 k-points) on 4 vCPUs.", "r²SCAN+SOC single point with band energies, 5 runs (18 atoms, 20 k-points): from 41 s (bands at 6 k-points) to 1.8 min (bands at 34 k-points) on 16 vCPUs (AMD EPYC), summing to 6.0 min.", "Gaussian-process model of a hybrid's correction to the bands, 3 runs: 1 to 3 s each on 4 vCPUs (Intel Xeon), summing to 6 s.", "HSE06+SOC single point with band energies, 5 runs (18 atoms, 10 k-points, bands at 6 k-points, light settings): 3.3 to 5.8 min each on 32 vCPUs, summing to 21 min.", "r²SCAN+SOC single point with band energies, 2 runs (18 atoms, 20 k-points): 4.2 min (bands at 45 k-points) and 8.2 min (bands at 46 k-points) on 16 vCPUs (Intel Xeon).", "BoltzTraP2, band interpolation and Boltzmann transport, 3 runs (18 atoms, 26 bands): from 10 s (135 irreducible k-points) to 12 s (168 irreducible k-points) on 4 vCPUs (AMD EPYC), summing to 33 s.", "Together these used 16 vCPU-hours."]}}